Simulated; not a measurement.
{"material": "ZnO with Mg on 33.3% of the cation sites, stress-free", "series": ["ZnO with n Mg on cation sites, in a cell of 48 formula units, stress-free: the number n changes", "Wurtzites with 16 Mg on cation sites, in a cell of 48 formula units, stress-free: the host changes", "ZnO with 16 X on cation sites, in a cell of 48 formula units, stress-free: the element X changes"], "method": "Plane-wave PAW DFT in our DFT code, with static nuclei, in a neutral periodic cell of 48 formula units, Zn32Mg16O48. Structures were searched with the learned potential PET-MAD, which also proposed the steps, and relaxed on r²SCAN+rVV10's forces at the k-point (¼, ¼, ¼). Values in r²SCAN, PBEsol and LDA are each relaxed again in that functional, on its own lattice, and HSE06's are single points on the r²SCAN+rVV10 structures. Energies, gaps and charges are taken on four k-points that include Γ, after a search for lower electronic states, which also tries spin in the main method, and in the others if the gap is narrow. A gap is between the last filled and the first empty level there, a defect's included. The smooth cutoff is centred at 570 eV, or 510 eV in HSE06. The cell's size and c/a are free, and it keeps its hexagonal or cubic shape. The cations are in one fixed quasi-random arrangement. Coordinations are Hoppe's effective ones, with their weighted bond lengths. The layered structure is the wurtzite's own cell, relaxed with each column's mean buckling held at zero, so it needn't be a minimum. Rock salt and zinc blende have a quasi-random arrangement of their own. Two cells' levels are lined up by the mean electrostatic potential at their O atoms. There is no vibrational, surface or interface energy.", "known_errors": ["The checks against measurements give mean differences, for r²SCAN+rVV10 unless another method is named. Our marks were set beforehand. A value's is in brackets, and changes between compositions or stresses have to be within 50% of their size, with 80% going the right way.", "The lattice constant a, against AlScN and GaScN films: 0.8% off on 13 values (mark 1%); the changes are 31% off; 9 of 9 go the right way. This met our marks.", "The ratio c/a, against AlScN, AlBN, GaScN and ZnMgO films: 0.9% off on 20 values (mark 1.5%); the changes are 33% off; 12 of 12 go the right way. This met our marks.", "The HSE06 gap, against AlScN, AlBN, AlYN and ZnMgO films: 12% off on 13 values (mark 10%); the changes are 39% off; 7 of 8 go the right way. This missed our marks.", "The dopant's share past which rock salt is lower than wurtzite, against where it first appears in films: 33% off on 4 values (mark 25%). This missed our marks. It's 49% against 35 to 40% in AlScN, 37% against 58% in ZnMgO, and 19% against 30% in AlCrN.", "Other dopants weren't checked, nor the effects of vacancies or strain.", "VASP's r²SCAN+rVV10 differs by 1% on 7 energies (of 339 meV per formula unit on average).", "In undoped crystals, on 33 energies (of 350 meV per formula unit on average), the differences from the RPA are 3% for r²SCAN+rVV10, 5% for r²SCAN, 9% for PBEsol, 6% for LDA and 4% for HSE06.", "A doped cell's stress-free phases are searched twice, the second time harder. So a lower form may remain.", "Another quasi-random arrangement of the dopants changed 36 energies between phases by 5% on average, and 27 meV per formula unit at most."], "energy_over_the_wurtzite_phase_meV_per_formula_unit": {"layered hexagonal (held flat)": {"r²SCAN+rVV10": 42.2, "r²SCAN": 53.7, "PBEsol": 55.3, "LDA": 49.9, "HSE06": 67.4, "methods_agree_on_the_sign": "yes"}, "rock salt": {"r²SCAN+rVV10": 15.5, "r²SCAN": 65.0, "PBEsol": 72.9, "LDA": 50.8, "HSE06": 116.6, "methods_agree_on_the_sign": "yes"}, "zinc blende": {"r²SCAN+rVV10": 28.4, "r²SCAN": 28.8, "PBEsol": 24.6, "LDA": 23.8, "HSE06": 33.6, "methods_agree_on_the_sign": "yes"}}, "lowest_of_these": {"r²SCAN+rVV10": "wurtzite", "r²SCAN": "wurtzite", "PBEsol": "wurtzite", "LDA": "wurtzite", "HSE06": "wurtzite"}, "changes": {"from": "ZnO, stress-free", "the layered hexagonal (held flat) phase's energy over the wurtzite phase's, in meV per formula unit": {"r²SCAN+rVV10": -65.4, "r²SCAN": -65.1, "PBEsol": -66.4, "LDA": -74.5, "HSE06": -63.8, "methods_agree_on_the_sign": "yes"}, "the rock salt phase's energy over the wurtzite phase's, in meV per formula unit": {"r²SCAN+rVV10": -136.2, "r²SCAN": -140.9, "PBEsol": -151.3, "LDA": -165.9, "HSE06": -146.8, "methods_agree_on_the_sign": "yes"}, "the zinc blende phase's energy over the wurtzite phase's, in meV per formula unit": {"r²SCAN+rVV10": 11.0, "r²SCAN": 10.8, "PBEsol": 10.6, "LDA": 10.6, "HSE06": 10.7, "methods_agree_on_the_sign": "yes"}, "the wurtzite phase's gap, in eV": {"r²SCAN+rVV10": 0.82, "r²SCAN": 0.81, "PBEsol": 0.76, "LDA": 0.78, "HSE06": 0.77, "methods_agree_on_the_sign": "yes"}, "the wurtzite phase's last filled and first empty levels, in eV": {"HSE06": [-0.59, 0.18]}}, "phases": {"wurtzite": {"search": "PET-MAD relaxed 51 starts, of which 51 kept this phase, and r²SCAN+rVV10 refined 2.", "r²SCAN+rVV10": {"a_A": 3.239, "c_A": 5.157, "c_over_a": 1.592, "mean_u": 0.3832, "least_and_most_buckling_of_a_column_A": [0.6, 0.61], "volume_per_cation_site_A3": 23.43, "by_element": {"Zn": {"coordination": 4.0, "bond_A": 1.971, "bader_charge_e": 1.28}, "Mg": {"coordination": 4.0, "bond_A": 1.96, "bader_charge_e": 1.73}, "O": {"coordination": 4.0, "bond_A": 1.967, "bader_charge_e": -1.43}}}, "r²SCAN": {"a_A": 3.247, "c_A": 5.174}, "PBEsol": {"a_A": 3.245, "c_A": 5.178}, "LDA": {"a_A": 3.205, "c_A": 5.118}, "gap_eV": {"r²SCAN+rVV10": 2.03, "r²SCAN": 2.07, "PBEsol": 1.48, "LDA": 1.59, "HSE06": 3.34}}, "layered hexagonal (held flat)": {"r²SCAN+rVV10": {"a_A": 3.441, "c_A": 4.33, "c_over_a": 1.258, "mean_u": 0.5, "least_and_most_buckling_of_a_column_A": [0.0, 0.0], "volume_per_cation_site_A3": 22.21, "by_element": {"Zn": {"coordination": 4.6, "bond_A": 2.037, "bader_charge_e": 1.3}, "Mg": {"coordination": 4.8, "bond_A": 2.029, "bader_charge_e": 1.74}, "O": {"coordination": 4.7, "bond_A": 2.034, "bader_charge_e": -1.45}}}, "r²SCAN": {"a_A": 3.448, "c_A": 4.349}, "PBEsol": {"a_A": 3.445, "c_A": 4.361}, "LDA": {"a_A": 3.406, "c_A": 4.298}, "gap_eV": {"r²SCAN+rVV10": 1.9, "r²SCAN": 1.94, "PBEsol": 1.36, "LDA": 1.48, "HSE06": 3.16}, "last_filled_and_first_empty_levels'_shifts_from_the_wurtzite_phase_eV": {"HSE06": [0.3, 0.12]}}, "rock salt": {"search": "PET-MAD relaxed 51 starts, of which 51 kept this phase, and r²SCAN+rVV10 refined 2.", "r²SCAN+rVV10": {"a_A": 4.235, "volume_per_cation_site_A3": 18.99, "by_element": {"Zn": {"coordination": 6.0, "bond_A": 2.125, "bader_charge_e": 1.33}, "Mg": {"coordination": 6.0, "bond_A": 2.103, "bader_charge_e": 1.75}, "O": {"coordination": 6.0, "bond_A": 2.117, "bader_charge_e": -1.47}}}, "r²SCAN": {"a_A": 4.247}, "PBEsol": {"a_A": 4.248}, "LDA": {"a_A": 4.196}, "gap_eV": {"r²SCAN+rVV10": 2.36, "r²SCAN": 2.35, "PBEsol": 1.62, "LDA": 1.86, "HSE06": 3.54}, "last_filled_and_first_empty_levels'_shifts_from_the_wurtzite_phase_eV": {"HSE06": [0.39, 0.6]}}, "zinc blende": {"search": "PET-MAD relaxed 51 starts, of which 51 kept this phase, and r²SCAN+rVV10 refined 2.", "r²SCAN+rVV10": {"a_A": 4.541, "volume_per_cation_site_A3": 23.42, "by_element": {"Zn": {"coordination": 4.0, "bond_A": 1.97, "bader_charge_e": 1.27}, "Mg": {"coordination": 4.0, "bond_A": 1.959, "bader_charge_e": 1.73}, "O": {"coordination": 4.0, "bond_A": 1.967, "bader_charge_e": -1.42}}}, "r²SCAN": {"a_A": 4.554}, "PBEsol": {"a_A": 4.553}, "LDA": {"a_A": 4.497}, "gap_eV": {"r²SCAN+rVV10": 1.91, "r²SCAN": 1.95, "PBEsol": 1.37, "LDA": 1.48, "HSE06": 3.2}, "last_filled_and_first_empty_levels'_shifts_from_the_wurtzite_phase_eV": {"HSE06": [0.03, -0.11]}}}, "r²SCAN+rVV10_structure_of_the_wurtzite_phase": {"cell_A": [[9.716, 0.0, 0.0], [0.0, 11.219, 0.0], [0.0, 0.0, 10.315]], "fractional_positions": {"Zn": "0.0000 0.9999 0.9980; 0.1691 0.2486 0.9995; 0.9999 0.1657 0.2484; 0.0002 0.0002 0.4989; 0.1654 0.2520 0.4997; 0.0000 0.1682 0.7492; 0.1696 0.4169 0.7512; 0.9988 0.6654 0.2494; 0.1657 0.9162 0.2509; 0.9995 0.4986 0.5010; 0.0009 0.6673 0.7512; 0.1666 0.9163 0.7505; 0.3335 0.1669 0.2524; 0.5011 0.4162 0.2516; 0.5012 0.2500 0.5015; 0.3360 0.5008 0.0026; 0.4990 0.7510 0.0001; 0.5011 0.9168 0.2502; 0.4996 0.7492 0.5002; 0.4990 0.9158 0.7509; 0.8321 0.2489 0.9994; 0.6667 0.1653 0.2502; 0.6668 0.9987 0.5008; 0.8330 0.2501 0.4998; 0.6664 0.1676 0.7504; 0.8330 0.4172 0.7513; 0.6643 0.4999 0.0007; 0.8333 0.9154 0.2497; 0.6688 0.5004 0.5005; 0.8323 0.7487 0.5007; 0.6667 0.6673 0.7509; 0.8346 0.9179 0.7499", "Mg": "0.1660 0.4162 0.2484; 0.0003 0.4998 0.9982; 0.1652 0.7503 0.0004; 0.1645 0.7503 0.4997; 0.3320 0.0007 0.0004; 0.4994 0.2514 0.0000; 0.3330 0.9997 0.4994; 0.3329 0.1659 0.7492; 0.5006 0.4177 0.7488; 0.3339 0.6682 0.2507; 0.3327 0.5001 0.4997; 0.3329 0.6661 0.7510; 0.6679 0.0001 0.9978; 0.8329 0.4163 0.2483; 0.8348 0.7503 0.9978; 0.6667 0.6676 0.2486", "O": "0.9997 0.9993 0.1904; 0.1671 0.2497 0.1915; 0.9998 0.1669 0.4406; 0.1670 0.4177 0.4392; 0.0007 0.0010 0.6908; 0.1675 0.2504 0.6916; 0.0003 0.1672 0.9410; 0.1680 0.4169 0.9436; 0.9996 0.4984 0.1891; 0.1668 0.7492 0.1914; 0.9993 0.6658 0.4417; 0.1670 0.9163 0.4423; 0.0010 0.4996 0.6932; 0.1676 0.7496 0.6908; 0.0004 0.6662 0.9425; 0.1673 0.9162 0.9422; 0.3332 0.0002 0.1917; 0.5000 0.2499 0.1908; 0.3333 0.1667 0.4441; 0.5002 0.4171 0.4440; 0.3331 0.0002 0.6903; 0.4989 0.2508 0.6938; 0.3353 0.1659 0.9399; 0.4996 0.4166 0.9394; 0.3333 0.5008 0.1949; 0.4999 0.7499 0.1922; 0.3311 0.6667 0.4418; 0.4995 0.9166 0.4420; 0.3349 0.5010 0.6902; 0.4992 0.7492 0.6923; 0.3317 0.6674 0.9419; 0.4994 0.9182 0.9427; 0.6672 0.9995 0.1889; 0.8330 0.2498 0.1915; 0.6666 0.1656 0.4418; 0.8336 0.4162 0.4392; 0.6664 0.0001 0.6928; 0.8329 0.2507 0.6912; 0.6649 0.1666 0.9423; 0.8330 0.4168 0.9431; 0.6669 0.5007 0.1926; 0.8328 0.7493 0.1887; 0.6662 0.6667 0.4394; 0.8334 0.9158 0.4414; 0.6672 0.5007 0.6919; 0.8337 0.7504 0.6925; 0.6669 0.6675 0.9431; 0.8332 0.9163 0.9412"}}, "run_times": ["one phase's search with PET-MAD, and its r²SCAN+rVV10 relaxations in our DFT code, 3 runs (96 atoms): 103 to 125 s each on 4 vCPUs (AMD EPYC).", "one phase's search with PET-MAD, and its r²SCAN+rVV10 relaxations in our DFT code, 3 runs (96 atoms): 111 to 168 s each on 8 vCPUs (AMD EPYC).", "one route's r²SCAN+rVV10 relaxations and elastic bands in our DFT code, with starts and steps from PET-MAD (96 atoms): 618 s on 4 vCPUs (AMD EPYC).", "r²SCAN+rVV10 single points in our DFT code, with a search for lower electronic states and Bader charges (96 atoms): 459 s on 8 vCPUs (AMD EPYC).", "the phases, bands and saddle relaxed again in r²SCAN, in our DFT code, with steps from PET-MAD (96 atoms): 568 s on 4 vCPUs (AMD EPYC).", "r²SCAN single points in our DFT code, with a search for lower electronic states (96 atoms): 85 s on 8 vCPUs (AMD EPYC).", "the phases, bands and saddle relaxed again in PBEsol, in our DFT code, with steps from PET-MAD (96 atoms): 380 s on 4 vCPUs (AMD EPYC).", "PBEsol single points in our DFT code, with a search for lower electronic states (96 atoms): 71 s on 8 vCPUs (AMD EPYC).", "the phases, bands and saddle relaxed again in LDA, in our DFT code, with steps from PET-MAD (96 atoms): 412 s on 4 vCPUs (AMD EPYC).", "LDA single points in our DFT code, with a search for lower electronic states (96 atoms): 70 s on 8 vCPUs (AMD EPYC).", "HSE06 single points in our DFT code, with a search for lower electronic states (96 atoms): 45 s on one H200."]}